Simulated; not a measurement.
{"formula": "C41H35FeNP2", "space_group": "P1", "property": "Bader charges", "method": {"name": "r²SCAN+rVV10, with Bader's analysis of the density", "program": "our DFT code", "known_error": "In our tests on over 100 crystals, our DFT code's and VASP's mean charges of an element differed by 0.01 e in the median, and by about 0.3 e at most, in perchlorates, where our DFT code's match a calculation with all the electrons."}, "notes": ["Sites are numbered by element in the order of the structure's list, and are given only where an element's atoms differ by 0.05 e or more.", "A Bader charge is not an oxidation state: in a salt it's usually smaller, and in an alloy it also counts how the atoms share the space.", "Our own script averages the atoms' charges, and gives any maximum of the density on a bond between two like atoms of a non-metal or metalloid to those atoms.", "The remaining notes are on the crystal's structure and ground state.", "In a crystal of molecules, the gap in r²SCAN+rVV10 was typically 35 to 45% narrower than by G₀W₀ in our tests."], "structure": {"cell": {"a": 9.251, "b": 10.229, "c": 10.223, "alpha": 112.95, "beta": 111.93, "gamma": 98.11}, "sites": [["N", "1a", -0.0035, -0.0112, -0.0002], ["H", "1a", 0.0134, 0.2767, 0.4537], ["H", "1a", 0.0314, 0.0189, 0.2734], ["H", "1a", 0.0307, 0.7912, 0.6829], ["H", "1a", 0.0726, 0.4192, 0.099], ["H", "1a", 0.105, 0.0715, 0.4807], ["H", "1a", 0.1323, 0.6991, 0.8889], ["H", "1a", 0.1625, 0.4662, 0.4408], ["H", "1a", 0.1879, 0.6681, 0.1302], ["H", "1a", 0.1973, 0.8902, 0.4483], ["H", "1a", 0.2164, 0.3049, 0.7507], ["H", "1a", 0.2109, 0.2892, 0.2545], ["H", "1a", 0.3308, 0.7167, 0.5074], ["H", "1a", 0.3437, 0.7327, 0.811], ["H", "1a", 0.3405, 0.1945, 0.0818], ["H", "1a", 0.3533, 0.3468, 0.5422], ["H", "1a", 0.3875, 0.9673, 0.8464], ["H", "1a", 0.4059, 0.91, 0.2888], ["H", "1a", 0.4707, 0.6185, 0.6402], ["H", "1a", 0.5046, 0.4643, 0.8689], ["H", "1a", 0.4938, 0.6597, 0.2189], ["H", "1a", 0.5022, 0.8431, 0.1078], ["H", "1a", 0.5337, 0.0666, 0.6106], ["H", "1a", 0.5955, 0.1392, 0.1825], ["H", "1a", 0.6169, 0.3061, 0.649], ["H", "1a", 0.6766, 0.1253, 0.9604], ["H", "1a", 0.679, 0.666, 0.4982], ["H", "1a", 0.7027, 0.9184, 0.7395], ["H", "1a", 0.736, 0.3766, 0.9738], ["H", "1a", 0.7529, 0.6096, 0.7642], ["H", "1a", 0.7204, 0.5617, 0.2393], ["H", "1a", 0.8327, 0.1478, 0.2736], ["H", "1a", 0.8543, 0.3877, 0.2991], ["H", "1a", 0.9084, 0.7152, 0.0571], ["H", "1a", 0.9055, 0.198, 0.8265], ["H", "1a", 0.9672, 0.4795, 0.6174], ["Fe", "1a", 0.7377, 0.9387, 0.4823], ["C", "1a", 0.0141, 0.9476, 0.8853], ["C", "1a", 0.0319, 0.9066, 0.743], ["C", "1a", 0.0506, 0.4316, 0.9933], ["C", "1a", 0.0852, 0.5887, 0.8751], ["C", "1a", 0.1022, 0.5417, 0.4114], ["C", "1a", 0.1156, 0.5719, 1.0108], ["C", "1a", 0.1146, 0.0304, 0.7254], ["C", "1a", 0.1207, 0.7808, 0.4153], ["C", "1a", 0.197, 0.6822, 0.4501], ["C", "1a", 0.2808, 0.123, 0.7876], ["C", "1a", 0.3167, 0.2643, 0.7941], ["C", "1a", 0.3288, 0.2734, 0.304], ["C", "1a", 0.4137, 0.0755, 0.8496], ["C", "1a", 0.4004, 0.2178, 0.2057], ["C", "1a", 0.4073, 0.3043, 0.4633], ["C", "1a", 0.4791, 0.3544, 0.862], ["C", "1a", 0.4682, 0.7305, 0.866], ["C", "1a", 0.4795, 0.8778, 0.3736], ["C", "1a", 0.5266, 0.7468, 0.338], ["C", "1a", 0.5387, 0.6656, 0.7695], ["C", "1a", 0.5479, 0.9619, 0.5445], ["C", "1a", 0.5759, 0.1652, 0.9151], ["C", "1a", 0.5466, 0.1882, 0.2643], ["C", "1a", 0.5563, 0.2796, 0.5238], ["C", "1a", 0.5566, 0.7913, 0.0323], ["C", "1a", 0.6097, 0.3055, 0.922], ["C", "1a", 0.6228, 0.7489, 0.4854], ["C", "1a", 0.6351, 0.8824, 0.6127], ["C", "1a", 0.6265, 0.2186, 0.4243], ["C", "1a", 0.6972, 0.6602, 0.8388], ["C", "1a", 0.7156, 0.7859, 0.1027], ["C", "1a", 0.7847, 0.7194, 0.0042], ["C", "1a", 0.8544, 0.5967, 0.2991], ["C", "1a", 0.9196, 0.1658, 0.3915], ["C", "1a", 0.9275, 0.3226, 0.7039], ["C", "1a", 0.9303, 0.4981, 0.3333], ["C", "1a", 0.9562, 0.3076, 0.8405], ["C", "1a", 0.9487, 0.7398, 0.3415], ["C", "1a", 0.9524, 0.9816, 0.6376], ["C", "1a", 0.9917, 0.4647, 0.7224], ["C", "1a", 0.9962, 0.0408, 0.3688], ["P", "1a", 0.8015, 0.1583, 0.503], ["P", "1a", 0.8412, 0.8723, 0.3214]], "relaxed_in": "r²SCAN+rVV10", "starting_structure": "a measured one from the Crystallography Open Database"}, "values": {"mean_charges_e": {"N": -1.34, "H": 0.06, "Fe": 0.64, "C": -0.12, "P": 1.78}, "charges_of_unlike_sites_e": {"H1": 0.03, "H2": 0.09, "H3": 0.04, "H4": 0.06, "H5": 0.05, "H6": 0.04, "H7": 0.03, "H8": 0.06, "H9": 0.06, "H10": 0.05, "H11": 0.05, "H12": 0.07, "H13": 0.04, "H14": 0.07, "H15": 0.04, "H16": 0.05, "H17": 0.07, "H18": 0.05, "H19": 0.06, "H20": 0.08, "H21": 0.05, "H22": 0.09, "H23": 0.04, "H24": 0.06, "H25": 0.04, "H26": 0.08, "H27": 0.1, "H28": 0.06, "H29": 0.06, "H30": 0.05, "H31": 0.03, "H32": 0.05, "H33": 0.06, "H34": 0.08, "H35": 0.04, "C1": 0.89, "C2": 0.09, "C3": -0.04, "C4": -0.04, "C5": -0.06, "C6": -0.04, "C7": -0.2, "C8": -0.03, "C9": -0.04, "C10": 0.02, "C11": -0.05, "C12": -0.03, "C13": -0.04, "C14": -0.03, "C15": -0.04, "C16": -0.05, "C17": -0.04, "C18": -0.16, "C19": -0.14, "C20": -0.04, "C21": -0.15, "C22": -0.05, "C23": -0.05, "C24": -0.04, "C25": -0.05, "C26": -0.06, "C27": -0.15, "C28": -0.13, "C29": -0.64, "C30": -0.02, "C31": -0.63, "C32": -0.02, "C33": -0.03, "C34": -0.55, "C35": -0.62, "C36": -0.05, "C37": -0.03, "C38": -0.63, "C39": -0.19, "C40": -0.05, "C41": -0.59, "P1": 1.74, "P2": 1.82}, "mean_basin_volumes_Å3": {"N": 24.1, "H": 6.6, "Fe": 9.9, "C": 11.2, "P": 9.7}}, "ground_state": {"method": "r²SCAN+rVV10", "program": "our DFT code", "energy_above_hull_meV_per_atom": 211, "magnetic_order": "none"}, "notes_on_the_results": {"notes": ["The basins leave out 4% of the cell, where the density is under 0.001 electrons per bohr³.", "The remaining notes are on the crystal's structure and ground state.", "Its volume ends 7% smaller than in the measured structure from which it began. The calculation leaves out thermal and zero-point expansion."]}, "run_times": {"this_property": ["Our DFT code, r²SCAN+rVV10 single point with Bader charges (80 atoms, 4×4×4 k-mesh): 2.2 min on 16 vCPUs (Intel Xeon)."]}}